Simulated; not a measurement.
{"formula": "RaPrCuS3", "space_group": "Cmcm", "property": "electric field gradients and quadrupole couplings", "method": {"name": "r²SCAN+rVV10", "program": "our DFT code", "known_error": "In our tests on 74 crystals, 83 quadrupole couplings of various elements lay typically 10% from the measured ones, and within 25% four times in five, though small ones can be far off."}, "notes": ["The gradients are for atoms at rest. Vzz is the tensor's principal value of largest size. A coupling is the size of eQVzz/h, for the isotope's tabulated quadrupole moment Q (Stone, IAEA, INDC(NDS)-0833, 2021). A site's number counts its element's sites in the structure's order.", "We haven't compared a gradient at Ra with measurement, so the known error doesn't cover it.", "Any hyperfine field from the 4f moments of Pr is left out.", "The values leave out spin–orbit coupling.", "The remaining notes are on the crystal's structure and ground state.", "Nearly all the compounds of Ra from which the hull is built are copies of like elements' compounds, so a missing competing phase is likelier than usual.", "Pr is calculated as trivalent, with its 4f electrons held in the core, so their moment and levels are left out. Its PAW file is pslibrary's, regenerated with an added f projector that was set by agreement with VASP.", "r²SCAN+rVV10 puts Cu's and Ag's filled d levels too high, so such a compound's gap is typically 0.6 to 1.1 eV too narrow, and can close.", "The ground state's values with spin–orbit coupling are our DFT code's without it, plus the changes that VASP finds in r²SCAN, since our DFT code can't add it with our PAW files that hold 4f electrons in the core."], "caution": "Some of these results are doubtful; see the notes after them.", "structure": {"cell": {"a": 4.13, "b": 13.791, "c": 10.63}, "sites": [["Ra", "4c", 0, 0.2578, 0.25], ["Pr", "4a", 0, 0, 0], ["Cu", "4c", 0, 0.5347, 0.25], ["S", "4c", 0, 0.937, 0.25], ["S", "8f", 0, 0.3666, 0.5706]], "relaxed_in": "r²SCAN+rVV10", "starting_structure": "a guess, made by putting other elements into another crystal's structure, with its cell estimated from like compounds, by learned potentials and a fit to DFT's volumes"}, "values": {"sites": {"Ra": {"Vzz_1e21_V_per_m2": -6.16, "asymmetry": 0.46}, "Pr": {"Vzz_1e21_V_per_m2": null}, "Cu": {"Vzz_1e21_V_per_m2": -1.67, "asymmetry": 0.28, "Vzz_axis": "along c", "isotope": "63Cu", "quadrupole_coupling_size_MHz": 8.89, "highest_NQR_line_MHz": 4.5}, "S1": {"Vzz_1e21_V_per_m2": 5.25, "asymmetry": 0.92, "isotope": "33S", "quadrupole_coupling_size_MHz": 8.81, "highest_NQR_line_MHz": 4.99}, "S2": {"Vzz_1e21_V_per_m2": 5.06, "asymmetry": 0.09, "isotope": "33S", "quadrupole_coupling_size_MHz": 8.48, "highest_NQR_line_MHz": 4.25}}}, "ground_state": {"method": "r²SCAN+rVV10", "program": "our DFT code", "energy_above_hull_meV_per_atom": 0, "magnetic_order_without_4f_moments": "none"}, "notes_on_the_results": {"notes": ["In 10²¹ V/m², Vzz comes out as +3.56 (asymmetry 0.62) at Pr. That isn't given as a value, since the 4f electrons are frozen as a round shell, which leaves out their own gradient.", "By Löwdin's projections, Cu's d orbitals hold 9.78 electrons, and dxy + dx²−y² − (dxz + dyz)/2 − dz² is +0.03, with z along the axis of Vzz. These counts move charge from anions to cations, so they compare only between sites with like neighbours, and to about 0.03 electron. A positive imbalance makes Vzz more positive, but uneven p orbitals, which aren't counted, often outweigh it.", "Where the asymmetry is near 1, Vzz's sign and axis say little."]}, "run_times": {"this_property": ["Our DFT code, r²SCAN+rVV10 single point with electric field gradients (12 atoms, 144 k-points): 22 s on 4 vCPUs (AMD EPYC).", "Our DFT code, r²SCAN+rVV10 single point (12 atoms, 144 k-points): 25 s on 4 vCPUs (AMD EPYC).", "Together these used 3.1 vCPU-minutes."]}}